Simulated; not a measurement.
{"formula": "Zr6CoRh5", "space_group": "Immm", "property": "orbital make-up of the electronic states", "method": {"name": "r²SCAN, with Löwdin's projections of the states", "program": "our DFT code", "known_error": "In our tests on 61 crystals, our DFT code and VASP agreed within 0.05 eV on a centre and 1 point on a share nine times in ten, but another choice of orbitals often changes a share by 10 to 60% of itself, and typically moves a centre by 0.1 eV, or by 0.3 for an early metal's d and 0.7 for a metal's p."}, "notes": ["Our DFT code projects the states on free atoms' orbitals, made orthogonal by Löwdin's method, and our own script averages over energy, so counts and shares are approximate.", "A shell's centre is the mean energy of the middle 80% of its filled states, over all its element's atoms, and its marks are the means around their 10% and 90% points. Its count includes its share of the bonds, so a formally empty shell has one too.", "Energies are from the Fermi level, and states are counted down to −12 eV, or −17 for Zr 4d. A shell may have gaps between its marks, so its centre is a mean and needn't be a level. Weight in a distant band can pull a mark far out, and the centre too.", "Densities of states are of both spins, and are converged to about 5%, except beside narrow peaks and in dips. Those at the Fermi level are averaged over about 0.1 eV, so beside a steep edge they take in its tail.", "The rest of the states lies in shells that aren't named, such as most elements' outer s, or in no orbital, as between the atoms. Most metals' empty p shells aren't projected on, so their neighbours' counts and shares take in part of that weight.", "The remaining notes are on the crystal's structure and ground state.", "r²SCAN puts the magnetic metals Cr, Fe and Co too low in energy beside many of their compounds, so one that has been made can seem unstable, most of all where that element is among its competing phases.", "r²SCAN can give a metal moments that are too large, or that the real one lacks, and can choose the wrong order."], "values": {"filled_shells": {"Zr 4d": {"electrons_per_atom": 2.9, "centre_eV": -2.89, "lower_mark_eV": -4.7, "upper_mark_eV": -0.5}, "Co 3d": {"electrons_per_atom": 7.7, "centre_eV": -2.57, "lower_mark_eV": -4.1, "upper_mark_eV": -1.5}, "Rh 4d": {"electrons_per_atom": 8.3, "centre_eV": -3.27, "lower_mark_eV": -4.5, "upper_mark_eV": -1.7}}, "states_at_the_fermi_level_per_eV_per_atom": 0.8, "mean_states_per_eV_per_atom_in_ranges_from_the_fermi_level": {"−1.5 to 0 eV": 0.54, "−0.3 to 0 eV": 0.79, "0 to 0.3 eV": 0.83, "0 to 1.5 eV": 1.18}, "shares_at_the_fermi_level_percent": {"Zr 4d": 50, "Rh 4d": 33, "Co 3d": 3, "the rest": 14}, "states_at_the_fermi_level_per_eV_per_atom_of_its_element": {"Zr 4d": 0.8, "Co 3d": 0.29, "Rh 4d": 0.63}}, "structure": {"cell": {"a": 4.623, "b": 6.51, "c": 13.992}, "sites": [["Zr", "4g", 0, 0.2492, 0], ["Zr", "8l", 0, 0.2502, 0.3351], ["Co", "2b", 0, 0.5, 0.5], ["Rh", "2c", 0.5, 0.5, 0], ["Rh", "4i", 0, 0, 0.1613], ["Rh", "4j", 0.5, 0, 0.3262]], "relaxed_in": "r²SCAN", "starting_structure": "a calculated one from the Alexandria database"}, "ground_state": {"method": "r²SCAN", "program": "our DFT code", "energy_above_hull_meV_per_atom": 63, "magnetic_order": "antiferromagnetic"}, "notes_on_the_results": {"notes": ["Within 1.5 eV of the Fermi level the density of states, per eV and atom and averaged over about 0.1 eV, is highest (1.43) at +1.10 eV. Within 1.5 eV of the Fermi level it is lowest (0.37) at −0.95 eV."]}, "run_times": {"this_property": ["Our DFT code, r²SCAN single point with density of states (24 atoms, 144 k-points, 700-point k-mesh for the density of states, spin-polarised): 4.7 min on 16 vCPUs (Intel Xeon)."]}}